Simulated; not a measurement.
{"formula": "AgCuHgGeS4", "space_group": "I-4", "property": "point defect", "of": {"defect": "V on Cu's site"}, "method": {"name": "r²SCAN supercell at one k-point, searched from several starting structures in PBEsol, corrected for its size, and set against HSE06's band edges", "program": "VASP 6.6.1, with our DFT code for the band edges and the permittivity, and pydefect 0.10.1 for the correction", "known_error": "Twenty-nine levels of Ti to Cu, nearly all in tetrahedral semiconductors, were 0.2 eV from measured ones on average, but both in gaps of over 3.5 eV were 0.8 too high; formation energies were 0.5 eV off for Schottky and Frenkel pairs, nearly all in halides, and a like calculation of neutral oxygen vacancies was 0.8 eV off."}, "notes": ["Charges from +4 to −2 were calculated, in a supercell of 48 atoms whose images lie 10.4 Å apart. There, at one mean-value k-point, away from Γ, VASP relaxed 38 defect structures with PBEsol, and then, with r²SCAN, the best at each charge that the defect held. A relaxation stops, often at its first step in the second functional, once it is predicted to gain under 4 meV more in the first or 8 meV in the second, and that gain is counted. One that runs out of steps may have up to 50 meV left. The size correction (after Kumagai and Oba) uses a static permittivity of 11.8 to 16.1 by axis, from our DFT code's perturbation theory with r²SCAN. That functional gives this crystal a direct gap of only 0.28 eV, so the permittivity is a rough one, from a coarse k-mesh that avoids the points of high symmetry.", "Where V has a partly filled d or f shell, its levels are less sure, since r²SCAN misplaces such a shell.", "Only the nearest neighbours are listed, so longer bonds may be left out.", "The remaining notes are on the crystal's structure and ground state.", "r²SCAN puts Cu's and Ag's filled d levels too high, so such a compound's gap is typically 0.6 to 1.1 eV too narrow, and can close."], "caution": "Some of these results are doubtful; see the notes after them.", "values": {"host_band_gap_eV": 1.04, "stable_charges": [2, 1, 0], "further_charges_may_be_stable": true, "transition_levels": [{"charges": "+2/+1", "above_valence_band_eV": 0.84, "below_conduction_band_eV": 0.2}, {"charges": "+1/0", "above_valence_band_eV": null, "below_conduction_band_eV": null}], "formation_energy_with_fermi_level_at_valence_band_top_eV": {"+2": -0.03, "+1": 0.81, "0": null}, "formation_energy_with_fermi_level_in_mid_gap_eV": 1.01, "growth_for_these_energies": {"favours_the_defect": "most", "chemical_potentials_from_elements_at_0_K_eV": {"V": -2.54, "Cu": -0.43}, "in_equilibrium_with": ["the phases into which the crystal would decompose, in its place", "elemental Hg", "solid Ag₂HgGeS₄ from the Materials Project", "solid GeS₂ from the Materials Project", "solid Cu₃VS₄ from the Materials Project"]}, "unpaired_electrons": {"+2": 2, "+1": 3}, "capture_of_a_carrier": {"charge_before": 1, "captures": "hole", "zero_phonon_line_eV": 0.84, "relaxation_energy_eV": 0.32, "mean_phonon_energy_meV": 27, "huang_rhys_factor": 12.0, "classical_barrier_to_nonradiative_capture_eV": 0.21, "emission_peak_if_radiative_eV": 0.52, "emission_width_at_300_K_eV": 0.32}}, "structure": {"cell": {"a": 5.632, "c": 10.804}, "sites": [["Ag", "2a", 0, 0, 0], ["Cu", "2b", 0, 0, 0.5], ["Hg", "2c", 0, 0.5, 0.25], ["Ge", "2d", 0, 0.5, 0.75], ["S", "8g", 0.2051, 0.2579, 0.6237]], "relaxed_in": "r²SCAN", "starting_structure": "a calculated one from the Open Quantum Materials Database"}, "ground_state": {"method": "r²SCAN", "program": "our DFT code", "energy_above_hull_meV_per_atom": 6, "magnetic_order": "none"}, "notes_on_the_results": {"notes": ["Aligned by the mean electrostatic potential, HSE06's valence-band top lies 0.58 eV below r²SCAN's, and its conduction-band bottom 0.17 eV above r²SCAN's, whose gap is 0.28 eV with the supercell's settings. These values leave out spin–orbit coupling, which narrows the ground state's gap by 0.03 eV. Unless it is said below, a deep level stays put while those edges move, so its depth changes by that edge's shift.", "The level (+1/0) isn't given: a further electron may well be held like the one before it, but this method can't show how deeply. It isn't known whether the defect can turn negative.", "At a charge of +2, with two unpaired electrons and 88% of the atoms' spin on one V, it has 4 S at 2.33 Å, where Cu had 4 S at 2.29 Å. At a charge of +1, with three unpaired electrons and 86% of the atoms' spin on one V, it has 4 S at 2.35 to 2.40 Å, where Cu had 4 S at 2.29 Å.", "These energies put the crystal 6 meV per atom above its competing phases of other formulas, which is within the functional's error, so it is taken as level with them, which narrows the chemical potentials' range or fixes them.", "At a charge of +1 the defect can capture a hole from the valence-band top, which frees 0.84 eV. The atoms then move, by 3.7 amu^½ Å in mass-weighted distance, and give 0.32 eV to phonons, so the emission peaks at 0.52 eV. Of that relaxation, 0.11 eV is the correction for the cell's size, mostly for the ions' polarisation beyond it. The motion and its forces are only those within the cell. By the forces that set off that motion, the phonons' mean energy is 27 meV, and so the Huang–Rhys factor is 12. That makes the band 0.22 eV wide at half its height in the cold, and 0.32 eV at 300 K. The two states' parabolas cross 0.21 eV up, which is the classical barrier to capture without light. Any error in HSE06's gap passes into these energies. Stiff modes rule the phonons' mean energy, so the Huang–Rhys factor is a lower bound. This isn't the light of a transition within V's own d or f shells, which wasn't calculated. In our tests in GaN, this method's emission peaks were 0.15 to 0.9 eV too low.", "These further numbers aren't settled. By r²SCAN's own states, at +4, +3, +2, +1, 0, −1 and −2, (+1/0) lies 0.48 eV inside the conduction band.", "These numbers aren't settled, and are only for information. With the Fermi level at the valence-band top, the formation energy came out at 0.45 eV at a charge of +4 and 1.84 eV or less at 0. A bound isn't a run's energy, but that of the next charge with a weakly bound carrier added.", "With the Fermi level at the valence-band top, the formation energy is 4.10 eV at a charge of −1 and 5.73 eV at −2. By these runs those charges are never stable, and in a larger cell the defect may not keep them.", "With the Fermi level less than 0.01 eV above the valence-band top its energy is below zero, so it would form until it had pushed the Fermi level back."]}, "run_times": {"this_property": ["Our DFT code, r²SCAN single point (8 atoms, 4×4×4 k-mesh): 8 s on 4 vCPUs (Intel Xeon Platinum 8488C).", "Our DFT code, HSE06 single point with band energies (8 atoms, 5×5×5 k-mesh, bands at 1 k-point): 70 s on 16 vCPUs (AMD EPYC).", "Our DFT code, r²SCAN single point with band energies (8 atoms, 5×5×5 k-mesh, bands at 4 k-points): 10 s on 4 vCPUs (AMD EPYC).", "Our DFT code, r²SCAN DFPT permittivity and Born charges with their ground state (8 atoms, 4×4×4 k-mesh): 6.6 min on 4 vCPUs (AMD EPYC).", "Our DFT code, r²SCAN DFPT Γ-point phonons with their ground state (8 atoms, 4×4×4 k-mesh): 6.0 min on 16 vCPUs (AMD EPYC).", "pydefect, finite-size charge corrections, 43 runs: 1 to 4 s each on 4 vCPUs (AMD EPYC), summing to 1.8 min.", "Its runs, timed or not, include those on the perfect crystal, and any on an element, but not those behind its hull of competing phases."]}}